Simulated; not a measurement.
{"formula": "LiNd4Ge4", "space_group": "Pnma", "property": "electric field gradients and quadrupole couplings", "method": {"name": "r²SCAN", "program": "our DFT code", "known_error": "In our tests on 74 crystals, 83 quadrupole couplings of various elements lay typically 10% from the measured ones, and within 25% four times in five, though small ones can be far off."}, "notes": ["The gradients are for atoms at rest. Vzz is the tensor's principal value of largest size. A coupling is the size of eQVzz/h, for the isotope's tabulated quadrupole moment Q (Stone, IAEA, INDC(NDS)-0833, 2021). A site's number counts its element's sites in the structure's order.", "In our tests on five metals of lanthanides with 4f in the core, each relaxed in both codes, our DFT code's and VASP's gradients at atoms other than the lanthanide and Pt differed by up to a quarter, and small ones and their asymmetries by more.", "Any hyperfine field from the 4f moments of Nd is left out.", "The remaining notes are on the crystal's structure and ground state.", "Nd is calculated as trivalent, with its 4f electrons held in the core, so their moment and levels are left out. Its PAW file is pslibrary's, regenerated with an added f projector that was set by agreement with VASP."], "caution": "Some of these results are doubtful; see the notes after them.", "values": {"sites": {"Li": {"Vzz_1e21_V_per_m2": -0.06, "asymmetry": 0.83, "Vzz_axis": "towards a neighbouring Ge", "isotope": "7Li", "quadrupole_coupling_size_MHz": 0.062, "highest_NQR_line_MHz": 0.035}, "Nd1": {"Vzz_1e21_V_per_m2": null}, "Nd2": {"Vzz_1e21_V_per_m2": null}, "Ge1": {"Vzz_1e21_V_per_m2": 7.46, "asymmetry": 0.62, "isotope": "73Ge", "quadrupole_coupling_size_MHz": 35.4, "highest_NQR_line_MHz": 5.71}, "Ge2": {"Vzz_1e21_V_per_m2": 10.5, "asymmetry": 0.47, "isotope": "73Ge", "quadrupole_coupling_size_MHz": 49.7, "highest_NQR_line_MHz": 8.14}, "Ge3": {"Vzz_1e21_V_per_m2": 10.3, "asymmetry": 0.9, "isotope": "73Ge", "quadrupole_coupling_size_MHz": 48.8, "highest_NQR_line_MHz": 7.58}}}, "structure": {"cell": {"a": 7.438, "b": 15.223, "c": 7.984}, "sites": [["Li", "4c", 0.1603, 0.25, 0.0322], ["Nd", "8d", 0.0267, 0.6019, 0.6898], ["Nd", "8d", 0.1756, 0.6277, 0.1797], ["Ge", "4c", 0.0155, 0.25, 0.5808], ["Ge", "4c", 0.2696, 0.25, 0.3695], ["Ge", "8d", 0.1567, 0.0361, 0.9684]], "relaxed_in": "r²SCAN", "starting_structure": "a calculated one from the Materials Project"}, "ground_state": {"method": "r²SCAN", "program": "our DFT code", "energy_above_hull_meV_per_atom": 0, "magnetic_order_without_4f_moments": "none"}, "notes_on_the_results": {"notes": ["In 10²¹ V/m², Vzz comes out as +8.49 (asymmetry 0.69) at Nd1 and −3.32 (asymmetry 0.90) at Nd2. That isn't given as a value, since the 4f electrons are frozen as a round shell, which leaves out their own gradient.", "At Ge1, Ge2 and Ge3, a coarser mesh of k-points may change the gradient by up to a quarter, or by 0.04 × 10²¹ V/m² where it is small.", "Where the asymmetry is near 1, Vzz's sign and axis say little."]}, "run_times": {"this_property": ["Our DFT code, r²SCAN single point with electric field gradients, 2 runs (36 atoms): 31 s (120 k-points) and 63 s (64 k-points) on 16 vCPUs."]}}